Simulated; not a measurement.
{"formula": "LaScO3", "space_group": "Pnma", "property": "relaxed structure and ground state", "method": {"name": "vdW-DF-cx", "program": "VASP 6.6.1", "in_general": "The crystal is relaxed with density functional theory in VASP, a plane-wave PAW code, using vdW-DF-cx, a nonlocal van der Waals functional, with spin. DFT starts from a learned potential's guess (PET-MAD or PET-OMat) where that lies near the starting structure, and from the starting structure too where the guess goes far. A few collinear magnetic orders are tried wherever a moment survives, and the relaxation keeps the starting symmetry unless such an order lowers it. All this is at 0 K, for perfectly ordered crystals, without zero-point energy, spin–orbit coupling or a Hubbard U. VASP gives the energies, forces and stresses, and our own optimiser moves the atoms and the cell, with the stress corrected for the finite cutoff."}, "values": {"volume_Å3_per_atom": 13.13, "density_g_per_cm3": 5.86, "formation_energy_eV_per_atom": -3.696, "band_gap_eV": 3.94, "least_direct_gap_eV": 3.94, "magnetic_order": "none"}, "structure": {"cell": {"a": 5.77, "b": 8.051, "c": 5.652}, "sites": [["La", "4c", 0.0451, 0.25, 0.489], ["Sc", "4a", 0, 0, 0], ["O", "4c", 0.4678, 0.25, 0.5986], ["O", "8d", 0.2036, 0.5524, 0.7037]], "relaxed_in": "vdW-DF-cx", "starting_structure": "a measured one from the Crystallography Open Database", "before_relaxation": {"space_group": "Pnma", "cell": {"a": 5.791, "b": 8.095, "c": 5.68}, "sites": [["La", "4c", 0.0428, 0.25, 0.49], ["Sc", "4a", 0, 0, 0], ["O", "4c", 0.4723, 0.25, 0.5968], ["O", "8d", 0.2042, 0.5521, 0.7073]]}}, "measured": ["Measured at an unlisted temperature: a = 5.791 Å, b = 8.095 Å and c = 5.680 Å (Liferovich and Mitchell, Journal of Solid State Chemistry 177, 2188, 2004; COD 1532823). The relaxed volume is 1.4% smaller. In the measured cell, the relaxed fractional coordinates put every atom within 0.03 Å of its measured place."], "notes_on_the_results": {"notes": ["Relaxed LaScO₃: space group Pnma, 20 atoms in the primitive cell, 13.13 Å³ per atom, 5.86 g/cm³", "Neighbours: La has 8 O at 2.37 to 2.87 Å [2 more O at 3.35 to 3.39 Å]. Sc has 6 O (2 at 2.09 and 4 at 2.10 Å) [ScO₆ octahedron]. O1 has 2 Sc at 2.10 Å (147° apart) and 2 La at 2.37 and 2.52 Å. O2 has 2 Sc at 2.09 and 2.10 Å (149° apart) and 3 La (1 at 2.40, 1 at 2.69 and 1 at 2.87 Å). The shortest La–Sc distance is 3.31 Å and La–La 3.95 Å.", "Formation energy: −3.696 eV per atom, from double hcp La (space group P6_3/mmc), hcp Sc (space group P6_3/mmc) and O₂ molecules.", "Magnetism: no moments survive from a start with parallel spins.", "Band gap (vdW-DF-cx): 3.94 eV, direct, at Γ."]}, "run_times": {"this_calculation": ["VASP, vdW-DF-cx single point, 2 runs (20 atoms): 2.3 min (24 k-points, spin-polarised, light settings) and 2.6 min (90 k-points) on 32 vCPUs (Intel Xeon).", "The learned potential PET-OMat, finite-difference Hessian to precondition DFT's relaxation (20 atoms): 13 s on 4 vCPUs (AMD EPYC).", "VASP, vdW-DF-cx relaxation (20 atoms, 24 k-points, 3 steps): 3.7 min on 32 vCPUs (Intel Xeon).", "VASP, vdW-DF-cx single point with band energies (20 atoms, 36 k-points, bands at 106 k-points): 8.8 min on 32 vCPUs (Intel Xeon).", "Together these used 9.2 vCPU-hours."]}}